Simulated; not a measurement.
{"formula": "K2WO4", "space_group": "C2/m", "property": "relaxed structure and ground state", "method": {"name": "PBE+U (U = 6.2 eV on W)", "program": "dft", "in_general": "The crystal is relaxed with density functional theory in a plane-wave PAW code, using PBE+U, with spin. That is PBE, a GGA functional, with Dudarev's U of 2.4 eV on V, 2.8 eV on Cr, 3.9 eV on Mn, 3.5 eV on Fe, 3.32 eV on Co, 6.2 eV on Ni, 4.38 eV on Mo and 6.2 eV on W. DFT starts from a learned potential's guess (PET-MAD or PET-OMat) where that lies near the starting structure, and from the starting structure too where the guess goes far. A few collinear magnetic orders are tried wherever a moment survives, and the relaxation keeps the starting symmetry unless such an order, or an order of the orbitals, lowers it. All this is at 0 K, for perfectly ordered crystals, without zero-point energy, spin–orbit coupling or long-range dispersion forces. Each U acts on the metal's d orbitals, made orthogonal to its neighbours' orbitals. The values are those that Wang et al. use (2021, Sci. Rep. 11, 15496), but we refitted V's, Cr's and Fe's to measured enthalpies, since theirs act on other orbitals and are too strong on these. With a U the d electrons can settle in several states. So where a magnetic ion's electrons have a choice of orbitals, or a magnet has little or no gap, the DFT code searches for the lowest state within the cell. Where its orbitals have less symmetry than the crystal, the atoms are free to follow.", "caveats": ["The reference energies of O₂, F₂, Cl₂ and each metal with a U, and most values of U, were fitted to measured formation enthalpies, which may have included this crystal's."]}, "structure": {"cell": {"a": 12.566, "b": 6.277, "c": 7.683, "beta": 116.27}, "sites": [["K", "4i", 0.0076, 0, 0.2322], ["K", "4i", 0.3446, 0, 0.2514], ["W", "4i", 0.3227, 0, 0.7702], ["O", "4i", 0.1659, 0, 0.6134], ["O", "4i", 0.4092, 0, 0.636], ["O", "8j", 0.1437, 0.2661, 0.0799]], "relaxed_in": "PBE+U (U = 6.2 eV on W)", "starting_structure": "a measured one from the Crystallography Open Database", "before_relaxation": {"space_group": "C2/m", "cell": {"a": 12.39, "b": 6.105, "c": 7.56, "beta": 115.96}, "sites": [["K", "4i", 0.01, 0, 0.235], ["K", "4i", 0.346, 0, 0.259], ["W", "4i", 0.3245, 0, 0.7725], ["O", "4i", 0.164, 0, 0.623], ["O", "4i", 0.416, 0, 0.649], ["O", "8j", 0.141, 0.261, 0.074]]}}, "values": {"volume_Å3_per_atom": 19.41, "density_g_per_cm3": 3.99, "formation_energy_eV_per_atom": -2.3, "band_gap_eV": 4.44, "least_direct_gap_eV": 4.6, "magnetic_order": "none"}, "measured": ["Measured at an unlisted temperature: a = 12.390 Å, b = 6.105 Å, c = 7.560 Å and β = 115.96° (Koster et al., Acta Crystallographica B 25, 1704, 1969; COD 2107025). The relaxed volume is 5.7% larger. In the measured cell, the relaxed fractional coordinates put every atom within 0.10 Å of its measured place."], "notes_on_the_results": {"notes": ["Relaxed K₂WO₄: space group C2/m, 14 atoms in the primitive cell, 19.41 Å³ per atom, 3.99 g/cm³", "Neighbours: K1 has 8 O at 2.72 to 3.32 Å. K2 has 8 O at 2.70 to 3.33 Å. W has 4 O at 1.80 Å [WO₄ tetrahedron]. O1 has 1 W at 1.80 Å and 4 K (1 at 2.72, 1 at 2.91 and 2 at 3.33 Å). O2 has 1 W at 1.80 Å and 4 K (1 at 2.70, 1 at 2.82 and 2 at 3.32 Å). O3 has 1 W at 1.80 Å and 4 K at 2.82 to 3.00 Å. The shortest K–K distance is 3.49 Å and K–W 3.58 Å.", "Formation energy: −2.300 eV per atom, from bcc K (space group Im-3m), W's fitted energy and O₂'s fitted energy.", "Magnetism: no moments survive from a start with parallel spins.", "Occupations of the d shells' natural orbitals, out of 1 for each spin, with U = 6.2 eV on W: W, 0.38 × 4, 0.37 in both spins.", "Band gap (PBE+U): 4.44 eV, indirect, from the zone-boundary point k = (1, 0, −0.5) to Γ. The least direct gap is 4.60 eV, at Γ. Here k is in the reciprocal axes of the conventional cell."]}, "run_times": {"this_calculation": ["PBE+U single point, 2 runs (14 atoms): 8 s (36 k-points, spin-polarised) and 12 s (144 k-points) on 4 vCPUs (AMD EPYC).", "PBE+U relaxation (14 atoms, 36 k-points, 6 steps): 12 s on 4 vCPUs (AMD EPYC).", "PBE+U single point with band energies (14 atoms, 144 k-points, bands at 88 k-points): 8 s on 16 vCPUs (AMD EPYC).", "PBE+U single point with band energies (14 atoms, 144 k-points, bands at 10 k-points): 10 s on 4 vCPUs (AMD EPYC).", "Together these used 4.9 vCPU-minutes."]}}